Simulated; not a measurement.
{"material": "Pm-3m VRh₃(111) on C2/m Pt₃Si(110)", "family": "joints between two conductors", "design": {"substrate": "Pt3Si", "film": "VRh3", "fit": 1}, "method": "One abrupt interface between two stoichiometric slabs in vacuum, at 0 K, with the film strained to the substrate. Indices are on the axes of each space group's standard setting. Each crystal was relaxed beforehand in r²SCAN+rVV10 in VASP. The learned potential PET-MAD ranked its faces and endings, and with D3 chose the arrangement, and but for magnetic metals and some other magnets set the film's thinning and inner displacements and each slab's far face, which DFT holds as they are. r²SCAN+rVV10 in our DFT code (PAW, 480 eV, dipole correction) relaxed up to 6 Å on each side of the interface, and the same atoms of each slab alone, for up to three pairs of endings. The values are those of the pair with the highest work of separation less the cost of its two cuts, which is the potential's less what the bare slabs gain in DFT.", "check_against_measurements": {"summary": "The works were compared with published values for 30 pairs. The 6 pairs of solid elements, whose values rest on estimated surface energies, were 0.27 J/m² off (root mean square), but the 24 of a metal on a carbide, nitride or boride, mostly measured as liquid drops and then raised by 28% (the median by which the solid metals' calculated surface energies exceed their liquids' measured surface tensions), were 1.3 J/m² too high on average, and their differences hardly beat predicting none (1.15 against 1.26 J/m²). The work functions of 41 faces, nearly all of elements, were 0.31 eV off, and 0.11 eV too low on average. Works between other compounds, and the distance, are unchecked. About a fifth of the library was added after this comparison: most of its magnets, ordered alloys and semimetals, every crystal of over 24 atoms, and those with Pr, Nd or a noble gas.", "properties": {"work of separation": {"bar": "missed, with an error in a change of 1.18 J/m², against a bar of 0.45 and 1.44 for predicting no change", "least_change_taken_as_resolved": "1.45 J/m²"}, "contact potential": {"bar": "missed, with an error in a change of 0.41 eV, against a bar of 0.30 and 0.82 for predicting no change", "least_change_taken_as_resolved": "0.45 eV"}}}, "warnings": ["Nothing tests how far the two crystals would react in time, or whether this interface could be grown. Other faces, endings or oxygen contents can give very different values."], "substrate": {"formula": "Pt3Si", "space_group": "C2/m", "lattice_lengths_A": [7.682, 7.844, 5.382], "face": "(110)", "cells_in_the_ending": 1, "outer_planes_before_relaxing": "Pt₂Si, Pt at 0.5 Å, Pt at 2.1 Å, Pt₂Si at 2.6 Å", "on_the_relaxed_bare_face": "each element's outermost atom lies at a depth of 0.0 Å for Si and 0.0 Å for Pt", "bare_work_function_eV": 5.5}, "film": {"formula": "VRh3", "space_group": "Pm-3m", "lattice_lengths_A": [3.769, 3.769, 3.769], "face": "(111)", "cells_in_the_ending": 1, "outer_planes_before_relaxing": "VRh₃, VRh₃ at 2.2 Å", "on_the_relaxed_bare_face": "each element's outermost atom lies at a depth of 0.0 Å for Rh and 0.2 Å for V", "note": "The lattice lengths are the unstrained crystal's, and the bare levels the strained film's.", "bare_work_function_eV": 5.01}, "fit": "1 cell of VRh₃(111) on 1 of Pt₃Si(110), with [1-10] along [001], in 26.0 Å² and 48 atoms; the film is strained by +4.6% and +0.8% in the plane and −1.3% along its normal", "values": {"work_of_separation_J_per_m2": 4.69, "shortest_distance_across_A": 2.43, "contact_potential_eV": -0.5}, "standard_errors": {"work_of_separation_J_per_m2": 0.07, "shortest_distance_across_A": 0.03}, "definitions": {"work_of_separation_J_per_m2": "The energy to part the interface into two relaxed slabs, with the film still strained.", "shortest_distance_across_A": "The shortest distance between an atom of the substrate and one of the film.", "contact_potential_eV": "The film's work function less the substrate's, on the bare faces that join.", "standard_errors": "Rough allowances for tied endings, a field in a slab, charge in r²SCAN's bands or a semimetal's gap on the k-mesh. They aren't statistical, and leave out the method's own error."}, "search": ["the learned potential PET-MAD, with D3's dispersion, relaxed 32 placings of 2 pairs of endings, and has a work of separation of 4.79 J/m² for this one", "Pt₃Si ends, before relaxing and in one cell of its face, in Pt₂Si, Pt at 0.5 Å, Pt at 2.1 Å, Pt₂Si at 2.6 Å", "VRh₃ ends, before relaxing and in one cell of its face, in VRh₃, VRh₃ at 2.2 Å"], "other_endings": ["in the same DFT with Pt₃Si ending in Pt, Pt₂Si at 0.4 Å, Pt₂Si at 2.4 Å, Pt at 2.9 Å, which ranks 0.08 J/m² behind: contact potential −0.49 eV and work of separation 4.55 J/m², with a bare work function of 5.50 eV for Pt₃Si and Rh–Si nearest across (its joined cell's furthest atom, of Si, moved 0.29 Å)", "another pair of endings ties with the first, in this ranking or in the potential's alone, so its values could have come first"], "bonding": "shortest distance across 2.43 Å (Rh–Si, the film's atom first); contacts within 1.17 times their covalent radii and 0.7 Å of both atoms' shortest: Rh–Si 11.6 per nm² at 2.43–2.61 Å, Rh–Pt 23.1 per nm² at 2.64–3.00 Å, V–Pt 11.6 per nm² at 2.66–2.98 Å", "structure": {"cell_A": [[5.382, 0.0, 0.0], [-2.621, 4.823, 0.0], [0.0, 0.0, 38.4]], "symbols": "Si Pt Pt Pt Pt Pt Pt Si Si Pt Pt Pt Pt Pt Pt Si Si Pt Pt Pt Pt Pt Pt Si V Rh Rh Rh V Rh Rh Rh V Rh Rh Rh V Rh Rh Rh V Rh Rh Rh V Rh Rh Rh", "substrate_atoms": 24, "positions_from_the_learned_potential_A": [[1.6, 2.65, 7.06], [-0.7, 2.63, 7.06], [2.68, 4.75, 7.21], [2.62, 0.52, 7.29], [2.88, 2.8, 9.17], [0.17, 3.5, 9.54], [0.92, 0.82, 9.64], [4.0, 0.71, 9.28], [-0.95, 4.21, 11.52], [2.09, 4.2, 11.53], [2.83, 1.53, 11.58], [0.14, 2.1, 11.99], [0.14, 4.44, 13.67], [0.07, 0.2, 14.08], [3.59, 2.35, 14.12], [1.27, 2.33, 14.07], [4.33, 0.96, 16.11], [2.0, 0.93, 16.04], [0.14, 3.05, 16.08], [2.86, 3.72, 16.58], [0.01, 1.28, 18.28], [2.67, 1.76, 18.53], [0.9, 3.9, 18.56], [-1.48, 3.96, 18.79], [4.0, 0.74, 31.18], [2.73, 3.17, 31.34], [-0.01, 3.14, 31.34], [1.33, 0.67, 31.34], [-1.32, 3.96, 29.36], [-0.01, 1.56, 29.23], [2.66, 1.57, 29.23], [1.35, 3.96, 29.23], [1.31, 2.38, 27.03], [0.01, 4.81, 27.09], [2.7, 4.8, 27.09], [4.01, 2.38, 27.09], [4.0, 0.8, 25.02], [2.65, 3.23, 24.97], [-0.04, 3.18, 24.96], [1.31, 0.8, 24.95], [-1.43, 4.0, 22.73], [-0.02, 1.59, 22.81], [2.67, 1.69, 22.84], [1.29, 4.03, 22.83], [1.3, 2.42, 20.76], [2.52, 0.12, 20.75], [2.58, 4.79, 20.65], [-1.32, 2.44, 20.68]], "relaxed_positions_A": [[1.6, 2.65, 7.06], [-0.7, 2.63, 7.06], [2.68, 4.75, 7.21], [2.62, 0.52, 7.29], [2.88, 2.8, 9.17], [0.17, 3.5, 9.54], [0.92, 0.82, 9.64], [4.0, 0.71, 9.28], [-0.95, 4.21, 11.52], [2.09, 4.2, 11.53], [2.83, 1.53, 11.58], [0.14, 2.1, 11.99], [0.14, 4.44, 13.67], [0.07, 0.19, 14.07], [3.6, 2.34, 14.12], [1.27, 2.32, 14.08], [4.32, 0.95, 16.11], [1.98, 0.93, 16.05], [0.12, 3.06, 16.09], [2.85, 3.7, 16.57], [0.03, 1.28, 18.29], [2.69, 1.76, 18.54], [0.9, 3.89, 18.57], [-1.49, 3.96, 18.81], [4.0, 0.75, 31.21], [2.73, 3.18, 31.37], [-0.01, 3.15, 31.37], [1.33, 0.68, 31.37], [-1.33, 3.97, 29.39], [-0.02, 1.57, 29.26], [2.66, 1.57, 29.26], [1.35, 3.97, 29.26], [1.31, 2.39, 27.06], [0.01, 4.81, 27.12], [2.69, 4.81, 27.12], [4.01, 2.38, 27.12], [3.98, 0.79, 25.05], [2.66, 3.24, 24.99], [-0.03, 3.19, 24.98], [1.31, 0.8, 24.98], [-1.44, 4.02, 22.74], [-0.01, 1.58, 22.83], [2.67, 1.69, 22.86], [1.28, 4.0, 22.83], [1.28, 2.42, 20.75], [2.51, 0.13, 20.78], [2.57, 4.78, 20.68], [-1.3, 2.44, 20.71]], "largest_force_eV_per_A": 0.026}, "run_times": ["structure search with the learned potential PET-MAD and D3 (48 atoms): 120 s on 16 vCPUs (AMD EPYC).", "r²SCAN+rVV10 relaxation of a slab in our DFT code, 5 runs (24 to 48 atoms): 37 to 161 s each on 16 vCPUs (AMD EPYC).", "r²SCAN+rVV10 single point of a slab in our DFT code, 5 runs (24 to 48 atoms): 29 to 150 s each on 16 vCPUs (AMD EPYC, Intel Xeon)."]}